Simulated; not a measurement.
{"formula": "SrMn2F6", "space_group": "C2/m", "property": "magnetic ground state among collinear orders", "method": {"name": "r²SCAN+U (U = 1.7 eV on Mn)", "program": "dft", "known_error": "On oxides and halides with a U in our tests, it told rightly whether a magnet has a net moment or is an antiferromagnet in 158 of 184, missed measured ordered moments by 0.3 μB on average, and gave an order to 10 of 11 that really have none. Its competing phases and elements may have used any of our builds. Put on one zero, their energies agreed within 0.13 meV per atom in nine of ten, but about one magnetic run in fifty ended in another state."}, "notes": ["The moments are spins alone, and a site's is that within a sphere whose radius is about 0.4 of its atom's shortest bond.", "A label such as F1 counts that element's sites, in the structure's order.", "In our tests on five chlorides and bromides, the gap in r²SCAN with a U was up to 1.5 eV too narrow. We have tested no fluoride, whose gap may be several eV too narrow."], "caution": "Some of these results are doubtful; see the notes after them.", "structure": {"cell": {"a": 10.799, "b": 4.085, "c": 7.48, "beta": 120.36}, "sites": [["Sr", "2a", 0, 0, 0], ["Mn", "4i", 0.1753, 0, 0.6046], ["F", "4i", 0.0174, 0, 0.6877], ["F", "4i", 0.2692, 0, 0.3973], ["F", "4i", 0.351, 0, 0.8973]], "relaxed_in": "r²SCAN+U (U = 1.7 eV on Mn)", "starting_structure": "a calculated one from the Alexandria database"}, "values": {"magnetic_order": "antiferromagnetic", "kind_of_order_is_decided_in_this_method": true, "net_moment_μB_per_formula_unit": 0.0, "site_moments_μB": {"Mn": [4.19, -4.19], "F1": [0.06, -0.06], "F3": [0.03, -0.03]}, "list_of_orders": [{"order": "the ground state's order (spins opposed in none of the Mn–Mn pairs at 3.28 Å, half at 3.43 Å, all at 4.08 Å, half at 5.67 Å and none at 6.50 Å)", "energy_meV_per_magnetic_atom": -6.4}, {"order": "spins opposed in none of the Mn–Mn pairs at 3.28 Å, half at 3.43 Å, all at 4.08 Å, half at 5.67 Å and all at 6.50 Å", "energy_meV_per_magnetic_atom": -6.4}, {"order": "spins opposed in all of the Mn–Mn pairs at 3.28 Å, half at 3.43 Å, all at 4.08 Å, half at 5.67 Å and none at 6.50 Å", "energy_meV_per_magnetic_atom": -5.1}, {"order": "spins opposed in all of the Mn–Mn pairs at 3.28 Å, half at 3.43 Å, all at 4.08 Å, half at 5.67 Å and all at 6.50 Å", "energy_meV_per_magnetic_atom": -5.1}, {"order": "parallel spins", "energy_meV_per_magnetic_atom": 0}]}, "ground_state": {"method": "r²SCAN+U", "program": "dft", "energy_above_hull_meV_per_atom": 39}, "notes_on_the_results": {"notes": ["By their coarse meshes of k-points, the list's energies can be several meV off.", "Spins are parallel out to 3.28 Å, and opposed in half of the Mn–Mn pairs at 3.43 Å and in all at 4.08 Å. The spins form alternating (1 1 −1) layers, 3.6 Å apart. The pairs that F bridges at over 140° are Mn–F–Mn at 4.08 Å (147°), all opposed.", "This is the lowest state found from 12 collinear starts. The list's distances and energies, per Mn, are from rougher runs with fewer k-points, on the structure relaxed from parallel spins. With the full k-points, and relaxed only where that promised a gain, this state lies 6.4 meV per Mn below parallel spins. Relaxing this order promised next to no gain, so its structure is the one to which the parallel start relaxed. The list leaves out further states, from 0.0 up."]}}